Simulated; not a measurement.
{"formula": "TaRuRhCu", "space_group": "F-43m", "property": "relaxed structure and formation energy", "method": {"name": "r²SCAN", "program": "dft", "known_error": "On alloys and other crystals with few anions or none in our tests, it missed measured formation enthalpies by 0.05 eV per atom and volumes by 1.5% on average. Its competing phases and elements may have used any of our builds. Put on one zero, their energies agreed within 0.13 meV per atom in nine of ten, but about one magnetic run in fifty ended in another state."}, "notes": ["A learned potential took the relaxation's first steps, and DFT finished it. No distortion of lower symmetry was looked for, except any that an order of spins or orbitals brings, so the crystal may be unstable against one.", "The values with spin–orbit coupling rest on a further run, with no atom moved. All the others leave it out.", "The hull is built from a list of measured and predicted phases of these elements, in the same method. Most of those were relaxed by a learned potential and then loosely by DFT, which in a few left the potential's cell as it was.", "In our tests the cohesive energies of 22 transition metals missed by 0.4 eV per atom on average, and a compound carries its elements' errors in proportion.", "The states at the Fermi level are averaged over about 0.1 eV.", "The formation energy is relative to bcc Ta, hcp Ru, fcc Rh and fcc Cu.", "Our list of phases has no other structure of this formula, so none was compared."], "structure": {"cell": {"a": 6.1}, "sites": [["Ta", "4a", 0, 0, 0], ["Ru", "4c", 0.25, 0.25, 0.25], ["Rh", "4d", 0.75, 0.75, 0.75], ["Cu", "4b", 0.5, 0.5, 0.5]], "relaxed_in": "r²SCAN", "before_relaxation": {"source": "a calculated one from the Alexandria database", "space_group": "F-43m", "cell": {"a": 6.159}, "sites": [["Ta", "4a", 0, 0, 0], ["Ru", "4c", 0.25, 0.25, 0.25], ["Rh", "4d", 0.75, 0.75, 0.75], ["Cu", "4b", 0.5, 0.5, 0.5]]}}, "values": {"formation_energy_eV_per_atom": -0.31, "energy_above_hull_meV_per_atom": 78, "cohesive_energy_eV_per_atom": 6.21, "band_gap_eV": 0.0, "states_at_fermi_level_per_eV_per_atom": 1.0, "unenhanced_sommerfeld_coefficient_mJ_per_K2_per_mol_of_atoms": 2.37, "density_g_per_cm3": 13.12, "volume_Å3_per_atom": 14.19, "magnetic_order": "none", "formation_energy_with_spin_orbit_eV_per_atom": -0.312, "band_gap_with_spin_orbit_eV": 0.0, "states_at_fermi_level_with_spin_orbit_per_eV_per_atom": 1.07, "dimensions_of_bonding": 3, "is_polar": false, "nearest_neighbours_Å": {"Ru–Cu": 2.64, "Ta–Rh": 2.64, "Ta–Ru": 2.64}, "neighbours": {"Ta": "4 Ru at 2.64 Å, 4 Rh at 2.64 Å and 6 Cu at 3.05 Å", "Ru": "4 Cu at 2.64 Å, 4 Ta at 2.64 Å and 6 Rh at 3.05 Å", "Rh": "4 Ta at 2.64 Å, 4 Cu at 2.64 Å and 6 Ru at 3.05 Å", "Cu": "4 Ru at 2.64 Å, 4 Rh at 2.64 Å and 6 Ta at 3.05 Å"}, "lowest_mixture_of_other_formulas": [{"formula": "Ta3Ru5", "space_group": "Pbam", "share_of_atoms": 0.4, "formation_energy_eV_per_atom": -0.401, "structure_is_by_analogy": true}, {"formula": "TaRh3", "space_group": "Pm-3m", "share_of_atoms": 0.2, "formation_energy_eV_per_atom": -0.649, "structure_is_from": "the Materials Project"}, {"formula": "TaRh2Cu", "space_group": "I4/mmm", "share_of_atoms": 0.2, "formation_energy_eV_per_atom": -0.489, "structure_is_from": "Alexandria"}, {"formula": "Cu", "share_of_atoms": 0.2}], "energy_above_that_mixture_meV_per_atom": 78}, "notes_on_the_results": {"notes": ["No lower state came from starting with parallel or opposed spins."]}, "run_times": {"relaxation_and_ground_state": ["The learned potential PET-MAD, first guess at the structure, which DFT may not use (4 atoms): 11 s on 4 vCPUs (AMD EPYC).", "r²SCAN single point, 12 runs: from 5 s (4 atoms, 8×8×8 k-mesh, light settings) to 25 s (8 atoms, 256 k-points, spin-polarised, light settings) on 4 vCPUs (Intel Xeon), summing to 2.5 min.", "r²SCAN relaxation, 2 runs (4 atoms): 10 s (9×9×9 k-mesh, 5 steps) and 15 s (16×16×16 k-mesh, 2 steps) on 4 vCPUs (Intel Xeon).", "r²SCAN single point with band energies (4 atoms, 9×9×9 k-mesh, bands at 132 k-points): 15 s on 4 vCPUs (Intel Xeon).", "r²SCAN single point with density of states (4 atoms, 13×13×13 k-mesh): 14 s on 4 vCPUs (Intel Xeon).", "r²SCAN+SOC single point with density of states (4 atoms, 13×13×13 k-mesh): 13 s on 16 vCPUs (Intel Xeon).", "Together these used 18 vCPU-minutes."]}}